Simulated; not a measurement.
{"formula": "LaPt5Si3", "space_group": "Cmcm", "property": "Bader charges", "method": {"name": "r²SCAN, with Bader's analysis of the density", "program": "our DFT code", "known_error": "In our tests on over 100 crystals, our DFT code's and VASP's mean charges of an element differed by 0.01 e in the median, and by about 0.3 e at most, in perchlorates, where our DFT code's match a calculation with all the electrons."}, "notes": ["Sites are numbered by element in the order of the structure's list, and are given only where an element's atoms differ by 0.05 e or more.", "A Bader charge is not an oxidation state: in a salt it's usually smaller, and in an alloy it also counts how the atoms share the space.", "Our own script averages the atoms' charges, and gives any maximum of the density on a bond between two like atoms of a non-metal or metalloid to those atoms.", "Electrons between the atoms, as in an electride, count as an atom's unless the density has a maximum there.", "The values leave out spin–orbit coupling."], "values": {"mean_charges_e": {"La": 1.77, "Pt": -1.09, "Si": 1.23}, "charges_of_unlike_sites_e": {"Pt1": -0.91, "Pt2": -1.23, "Pt3": -1.05, "Si1": 1.01, "Si2": 1.34}, "mean_basin_volumes_Å3": {"La": 21.7, "Pt": 20.8, "Si": 10.2}}, "structure": {"cell": {"a": 3.938, "b": 12.447, "c": 12.737}, "sites": [["La", "4c", 0, 0.1567, 0.25], ["Pt", "4a", 0, 0, 0], ["Pt", "8f", 0, 0.2087, 0.5812], ["Pt", "8f", 0, 0.4521, 0.1455], ["Si", "4c", 0, 0.8847, 0.25], ["Si", "8f", 0, 0.3857, 0.5372]], "relaxed_in": "r²SCAN", "starting_structure": "a calculated one from the Alexandria database"}, "ground_state": {"method": "r²SCAN", "program": "our DFT code", "energy_above_hull_meV_per_atom": 67, "magnetic_order": "none"}, "run_times": {"this_property": ["Our DFT code, r²SCAN single point with Bader charges (18 atoms, 324 k-points): 24 s on 16 vCPUs (AMD EPYC)."]}}